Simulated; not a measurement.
{"material": "amorphous Sn₇₀Si₂₁Ga₉ oxide", "nominal_atomic_percent": {"Ga": 3.05, "O": 66.16, "Si": 7.11, "Sn": 23.69}, "how_its_cells_were_made": "The learned potential PET-MAD-S 1.6 cooled 6 melts of about 100 atoms (starting temperature 3500 to 3900 K) at 77 to 86 K/ps, with its pressure corrected to DFT's, to 45% of their starting temperature, and then to 300 K in a few ps. VASP, in r²SCAN+rVV10 without spin, then relaxed each glass's atoms and volume at 0 K. Springs kept the hot anions from pairing. So fast a quench leaves more disorder than a real glass has, and the composition may really crystallise or unmix.", "cell": "Number 6 of 6. One cell's values scatter about the glass's.", "atoms_in_the_cell": {"Ga": 2, "O": 65, "Si": 7, "Sn": 24}, "structure": {"method": "A learned potential's quench, last relaxed in r²SCAN+rVV10 by our DFT code.", "cubic_cell_side_angstrom": 11.042, "positions_angstrom": {"Ga": [[8.29, 8.51, 5.48], [1.11, 1.04, 4.98]], "O": [[3.08, 11.03, 10.23], [2.37, 8.51, 9.58], [4.75, 6.5, 5.03], [8.22, 9.37, 9.54], [4.15, 9.26, 5.7], [7.95, 1.23, 8.83], [3.64, 10.14, 3.22], [4.05, 2.01, 8.48], [6.5, 3.33, 2.88], [0.67, 5.72, 8.31], [7.5, 2.0, 0.14], [9.91, 3.21, 5.47], [2.31, 8.06, 4.18], [8.8, 7.08, 8.43], [4.2, 8.54, 0.74], [10.76, 9.78, 2.9], [2.2, 3.76, 8.94], [2.05, 4.34, 5.63], [1.04, 4.58, 2.53], [0.84, 7.37, 1.92], [1.51, 1.92, 6.63], [6.69, 8.47, 6.53], [7.89, 1.6, 5.5], [6.56, 2.74, 7.33], [9.46, 7.4, 3.02], [10.93, 3.09, 8.12], [4.86, 2.25, 10.91], [6.99, 4.33, 5.23], [2.24, 2.95, 0.74], [4.08, 1.77, 2.63], [5.63, 0.08, 1.67], [1.15, 10.83, 7.71], [2.94, 7.1, 6.94], [8.59, 9.89, 6.84], [8.83, 1.72, 2.85], [8.71, 4.28, 7.93], [10.11, 0.97, 7.55], [11.02, 4.25, 10.48], [5.71, 0.18, 7.36], [5.77, 0.45, 4.21], [8.42, 6.69, 5.45], [5.19, 8.79, 8.62], [5.94, 4.17, 9.48], [4.26, 4.69, 7.29], [7.9, 9.57, 4.08], [9.38, 4.73, 3.52], [3.79, 4.79, 3.34], [7.11, 6.06, 2.76], [6.21, 10.89, 9.97], [4.13, 6.15, 9.44], [1.26, 2.43, 3.82], [8.55, 10.36, 1.4], [1.83, 6.24, 10.9], [1.86, 10.47, 5.07], [10.29, 10.82, 10.57], [1.2, 9.65, 0.57], [9.3, 5.61, 1.16], [10.02, 7.85, 10.78], [6.09, 6.25, 7.75], [10.73, 8.96, 8.55], [10.43, 8.55, 5.54], [4.14, 2.34, 5.48], [0.7, 6.2, 4.72], [10.44, 0.34, 5.06], [1.13, 1.39, 9.5]], "Si": [[0.56, 1.54, 7.95], [5.12, 5.18, 8.58], [3.05, 9.5, 4.6], [0.59, 4.24, 9.01], [8.73, 6.01, 2.63], [4.73, 0.26, 3.02], [9.44, 8.23, 9.29]], "Sn": [[2.33, 6.62, 8.85], [2.74, 6.15, 5.09], [4.89, 7.77, 6.78], [6.07, 2.15, 9.2], [3.14, 3.13, 6.98], [0.23, 4.24, 4.45], [2.95, 2.11, 10.17], [9.09, 10.95, 3.53], [0.17, 7.95, 3.82], [2.32, 8.01, 0.67], [5.77, 5.1, 3.87], [10.26, 9.34, 1.02], [2.68, 3.23, 2.6], [6.04, 2.03, 1.45], [8.26, 3.12, 4.15], [0.2, 5.52, 0.91], [8.71, 2.44, 7.25], [5.85, 1.46, 5.9], [6.93, 9.87, 8.01], [1.13, 10.28, 9.66], [10.55, 10.1, 6.75], [7.97, 5.83, 7.11], [8.29, 0.23, 10.61], [4.59, 9.75, 10.27]]}}, "density": {"method": "The volume that VASP's r²SCAN+rVV10 gave after the learned potential's quench.", "known_error": "It was 4% from the measured density (root mean square) in 45 oxide glasses and dense films.", "g_per_cm3": 5.21}, "thermal_conductivity": {"method": "Calculated by the harmonic theory of Allen and Feldman, in r²SCAN+rVV10 without spin, by our plane-wave PAW DFT code. That relaxed the cell's atoms again at its volume, to 0.003 eV/Å, and found its force constants by perturbation theory, at 500 eV and Γ. They were interpolated to 4×4×4 wavevectors, with the long-ranged forces of the Born charges. A mode's diffusivity sums its couplings to the others by the heat flux, and we gave that sum's delta function a Gaussian's standard deviation of 1.2 meV, which is four spacings of the lower half of the modes. The modes have Bose–Einstein statistics, and the structure is frozen at every temperature. Anharmonicity, the long free paths of sound waves, any electrons' heat and a film's interfaces are left out.", "known_error": "It usually reads low, and it failed its check on films. For about 55 bulk oxide glasses at room temperature, it gave a median 0.8 of the measured value, and 0.65 to 1.1 for eight in ten. About a quarter of those were measured as diffusivities, which we multiplied by our own heat capacities. For 19 oxide and nitride films the median was 0.8 too, but that range was 0.5 to 1.6, and it predicted the changes between one laboratory's films no better than assuming none. In–Zn and In–Ga–Zn oxides read 0.45 to 0.75, and no oxide of Hf or Zr could be checked. Other temperatures are nearly unchecked, and the cold values can be much lower still, as Si₃N₄'s was at 100 K.", "cautions": ["Some of these results are doubtful; see the notes after them."], "at_300_k_w_per_m_k": 0.61, "along_x_y_and_z_at_300_k_w_per_m_k": [0.611, 0.619, 0.601], "by_temperature_w_per_m_k": {"100 K": 0.356, "150 K": 0.46, "200 K": 0.529, "250 K": 0.577, "300 K": 0.61, "400 K": 0.653, "500 K": 0.676, "600 K": 0.69}, "notes_on_the_results": {"cautions": ["In this cell, some interpolated modes away from Γ are imaginary, and are left out."]}}, "dielectric_response": {"method": "Perturbation theory in r²SCAN+rVV10 by our DFT code, on a shifted 2×2×2 mesh, with the ions' part from the harmonic modes at Γ. One soft mode can dominate that part in a cell.", "known_error": "These weren't themselves checked against measurements. In 356 oxide cells both constants were a median 2% above those of a method in VASP, whose static constant erred by about 25% against measured oxides. That one was 1.6 to 1.8 times too high for five of nine films with much La or Zr, and only 0.4 to 0.6 of the four highest measured constants, those of Nb₂O₅, SrTa₂O₆, LaLuO₃ and a bismuth borate.", "electronic_dielectric_constant": 3.55, "static_dielectric_constant": 12.5, "mean_born_charges_e": {"Ga": 3.0, "O": -1.91, "Si": 3.34, "Sn": 3.94}}, "run_times": ["r²SCAN+rVV10 relaxation, perturbation theory with a field and Allen–Feldman sums in our DFT code (98 atoms): 696 s on 16 vCPUs (AMD EPYC)."]}